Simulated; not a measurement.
{"formula": "Hf2Co2Ga", "space_group": "Immm", "property": "magnetocrystalline anisotropy and orbital moments", "method": {"name": "r²SCAN with spin–orbit coupling, in the projected form, by second variation, summed by tetrahedra", "program": "dft", "known_error": "On 20 ferromagnetic metals in our tests, given their measured structures and orders, it had the measured easy direction for 16 and the anisotropy constant within a factor of two for 10, but another order can reverse its sign. r²SCAN has no unique form for spins that can tilt. On 60 random magnets with small cells, in the DFT code but with smearing, older PAW data and coarser k-meshes, the spin–orbit part in its multicollinear form, which we trust less, differed from the projected form's by a median of 21%, and had the other sign for 6. In the projected form, second variation came within 10% of self-consistent runs for 56 of the 58 of those that had both."}, "notes": ["The anisotropy field is 2K/M, the magnetic hardness is √(K/μ₀M²), and the bound on the energy product is for a coercivity as large as that field.", "With so heavy an element, second variation can be a third off a self-consistent result.", "The anisotropy is for 0 K, and includes the dipolar energy. We haven't tested the orbital moments against measurements.", "The remaining notes are on the crystal's structure and ground state.", "r²SCAN puts the magnetic metals Cr, Fe and Co too low in energy beside many of their compounds, so one that has been made can seem unstable, most of all where that element is among its competing phases.", "r²SCAN can give a metal moments that are too large, or that the real one lacks, and can choose the wrong order."], "structure": {"cell": {"a": 4.014, "b": 5.094, "c": 7.609}, "sites": [["Hf", "4i", 0, 0, 0.293], ["Co", "4g", 0, 0.2822, 0], ["Ga", "2b", 0, 0.5, 0.5]], "relaxed_in": "r²SCAN", "starting_structure": "a calculated one, made by putting other elements into a structure from the Materials Project or the Crystallography Open Database and relaxing it with the learned potential PET-OMat"}, "values": {"anisotropy_constant_MJ_per_m3": 1.14, "anisotropy_energy_meV_per_magnetic_atom": 0.28, "easy_axis": "b", "hard_axis": "c", "direction_is_clear_of_the_k_point_error": true, "anisotropy_field_T": 12, "magnetic_hardness_parameter": 5.07, "bound_on_the_energy_product_kJ_per_m3": 11, "spin_magnetisation_T": 0.24, "orbital_moments_μB": {"spins along b": {"Hf": -0.014, "Co": 0.072, "Ga": 0.0}, "spins along a": {"Hf": -0.016, "Co": 0.054, "Ga": -0.003}}}, "ground_state": {"method": "r²SCAN", "program": "dft", "energy_above_hull_meV_per_atom": 78, "magnetic_order": "ferromagnetic"}, "notes_on_the_results": {"notes": ["Spin–orbit coupling is added to the collinear state by second variation. In r²SCAN the spin moments within atomic spheres are Hf −0.08, Co 0.97 μB.", "The easiest direction is b. Spins along a cost 0.277 meV per magnetic atom more, and along c, the hardest, 0.482. The barrier between the first two is K = 1.14 MJ/m³, to within about 0.05 from the k-points and how they are summed.", "In meV per magnetic atom, the energy along a less that along b is made of +0.286 from spin–orbit coupling in second variation with smearing, −0.015 from removing the smearing and +0.007 from the dipolar fields between the atoms (without a sample's shape). Half the change in each element's spin–orbit energy is Hf +0.129, Co +0.116, Ga +0.035. That splits what two elements cause together equally between them, and would add up to the first part if second order were exact.", "Orbital moments are means over a site's atoms, projected on orthogonalised (Löwdin) atomic orbitals, in second variation, and positive where parallel to the atom's spin.", "The dipolar part is summed over the spin density of the run without spin–orbit coupling. It leaves out each atom's field on itself, taking an atom to be all the points that lie nearest to it. With touching spheres as the atoms, it would be +0.006 meV per magnetic atom, in place of +0.007.", "In its projected form, r²SCAN sees the spin density only along the direction that is being tested, so a tilt of the spins away from that direction has no exchange field.", "The finest k-mesh has 16,200 points. The directions' energies are summed on it by tetrahedra, which have no smearing but converge more slowly with the k-mesh. The density, the spin and orbital moments and the elements' shares have a Gaussian smearing of 0.1 eV. The PAW data and the cutoff, of 561 eV, are the defaults of the DFT code."]}, "run_times": {"this_property": ["r²SCAN single point (5 atoms, 600 k-points, spin-polarised): 29 s on 4 vCPUs (Intel Xeon).", "NumPy and SciPy, dipolar sum over the spin density: 4 s on 4 vCPUs (Intel Xeon).", "r²SCAN single point with force-theorem magnetic anisotropy, continued from the converged state, 2 runs (5 atoms, 600 k-points, spin-polarised): 3.4 min (4,800-point k-mesh for the non-self-consistent bands) and 6.7 min (16,200-point k-mesh for the non-self-consistent bands) on 4 vCPUs (Intel Xeon).", "Together these used 42 vCPU-minutes."]}}